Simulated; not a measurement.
{"formula": "Li8LuO6", "space_group": "R-3", "property": "orbital make-up of the electronic states", "method": {"name": "r²SCAN, with Löwdin's projections of the states", "program": "our DFT code", "known_error": "In our tests on 61 crystals, our DFT code and VASP agreed within 0.05 eV on a centre and 1 point on a share nine times in ten, but another choice of orbitals often changes a share by 10 to 60% of itself, and typically moves a centre by 0.1 eV, or by 0.3 for an early metal's d and 0.7 for a metal's p."}, "notes": ["Our DFT code projects the states on free atoms' orbitals, made orthogonal by Löwdin's method, and our own script averages over energy, so counts and shares are approximate.", "A shell's centre is the mean energy of the middle 80% of its filled states, over all its element's atoms, and its marks are the means around their 10% and 90% points. Its count includes its share of the bonds, so a formally empty shell has one too.", "What a shell has below the lowest energy that is counted, as in the 2s bands of N, O and F, is left out, so its count can be short.", "Energies are from the Fermi level, and states are counted down to −12 eV. A shell may have gaps between its marks, so its centre is a mean and needn't be a level. Weight in a distant band can pull a mark far out, and the centre too.", "Densities of states are of both spins, and are converged to about 5%, except beside narrow peaks and in dips. Those at the Fermi level are averaged over about 0.1 eV, so beside a steep edge they take in its tail.", "The rest of the states lies in shells that aren't named, such as most elements' outer s, or in no orbital, as between the atoms. Most metals' empty p shells aren't projected on, so their neighbours' counts and shares take in part of that weight.", "The d shell of Lu is wide enough to take in part of the neighbours' states, so its weight in the filled states and at the Fermi level can be too high.", "r²SCAN puts Lu's filled 4f levels too high, so their centre is too shallow.", "These states are calculated without spin–orbit coupling, which would split Lu 4f.", "The remaining notes are on the crystal's structure and ground state.", "r²SCAN can give a metal moments that are too large, or that the real one lacks, and can choose the wrong order."], "caution": "The crystal's structure or ground state is in some doubt; see the notes after the results.", "values": {"filled_shells": {"Lu 5d": {"electrons_per_atom": 1.4, "centre_eV": -2.18, "lower_mark_eV": -2.9, "upper_mark_eV": -1.4}, "Lu 4f": {"electrons_per_atom": 13.9, "centre_eV": -1.91, "lower_mark_eV": -2.2, "upper_mark_eV": -1.1}, "O 2p": {"electrons_per_atom": 5.2, "centre_eV": -1.42, "lower_mark_eV": -2.6, "upper_mark_eV": -0.4}}, "states_at_the_fermi_level_per_eV_per_atom": 0.44, "mean_states_per_eV_per_atom_in_ranges_from_the_fermi_level": {"−1.5 to 0 eV": 0.85, "−0.3 to 0 eV": 0.58, "0 to 0.3 eV": 0.22, "0 to 1.5 eV": 0.045}, "shares_at_the_fermi_level_percent": {"O 2p": 85, "Lu 4f": 12, "the rest": 3}, "states_at_the_fermi_level_per_eV_per_atom_of_its_element": {"Lu 5d": 0.016, "Lu 4f": 0.79, "O 2p": 0.95}}, "structure": {"cell": {"a": 5.499, "c": 15.654}, "sites": [["Li", "6c", 0, 0, 0.3471], ["Li", "18f", 0.0178, 0.3692, 0.878], ["Lu", "3a", 0, 0, 0], ["O", "18f", 0.0094, 0.3552, 0.7504]], "relaxed_in": "r²SCAN", "starting_structure": "a calculated one from the Open Quantum Materials Database"}, "ground_state": {"method": "r²SCAN", "program": "our DFT code", "energy_above_hull_meV_per_atom": 59, "magnetic_order": "ferromagnetic"}, "notes_on_the_results": {"notes": ["Within 1.5 eV of the Fermi level the density of states, per eV and atom and averaged over about 0.1 eV, is highest (1.25) at −0.60 eV. It stays above half of that from −1.28 to −0.23 eV. Within 1.5 eV of the Fermi level it is lowest (0.000) at the upper end of that range.", "The remaining notes are on the crystal's structure and ground state.", "The ground state's Fermi level lies about 0.3 eV below a gap of about 6.0 eV, with 1 hole between them for every 15 atoms. The crystal's carriers and moments are those of holes in its anions' p bands. A functional without exact exchange spreads such holes too far, and so can a hybrid on the same symmetric structure. A real crystal would probably trap them, on single anions or in bonds between two, and not be a magnetic metal."]}, "run_times": {"this_property": ["Our DFT code, r²SCAN single point with density of states (15 atoms, 8×8×8 k-mesh, 15×15×15 k-mesh for the density of states, spin-polarised): 2.0 min on 16 vCPUs (Intel Xeon)."]}}